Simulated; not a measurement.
{"formula": "Hg2SnGeAs4", "space_group": "I-4", "property": "electric field gradients and quadrupole couplings", "method": {"name": "r²SCAN+rVV10", "program": "dft", "known_error": "These runs use's own PAW data, which differ from the ground state's."}, "notes": ["The gradients are for atoms at rest. Vzz is the tensor's principal value of largest size. A coupling is the size of eQVzz/h, for the isotope's tabulated quadrupole moment Q (Stone, IAEA, INDC(NDS)-0833, 2021). A site's number counts its element's sites in the structure's order.", "Spin–orbit coupling is left out, which can move the gradients at and beside Hg and Sn. In our tests it moved some heavy elements' by next to nothing, and Bi's in Bi₂Se₃ by over half."], "caution": "Some of these results are doubtful; see the notes after them.", "values": {"sites": {"Hg1": {"Vzz_1e21_V_per_m2": 1.39, "asymmetry": 0.0, "Vzz_axis": "along c", "isotope": "201Hg", "quadrupole_coupling_size_MHz": 13.0, "highest_NQR_line_MHz": 6.51}, "Hg2": {"Vzz_1e21_V_per_m2": 10.5, "asymmetry": 0.0, "Vzz_axis": "along c", "isotope": "201Hg", "quadrupole_coupling_size_MHz": 97.9, "highest_NQR_line_MHz": 49.0}, "Sn": {"Vzz_1e21_V_per_m2": -0.57, "asymmetry": 0.0}, "Ge": {"Vzz_1e21_V_per_m2": 0.12, "asymmetry": 0.0, "isotope": "73Ge", "quadrupole_coupling_size_MHz": 0.583, "highest_NQR_line_MHz": 0.097}, "As": {"Vzz_1e21_V_per_m2": -11.5, "asymmetry": 0.78, "isotope": "75As", "quadrupole_coupling_size_MHz": 86.5, "highest_NQR_line_MHz": 47.4}}}, "structure": {"cell": {"a": 6.029, "c": 11.682}, "sites": [["Hg", "2a", 0, 0, 0], ["Hg", "2c", 0, 0.5, 0.25], ["Sn", "2b", 0, 0, 0.5], ["Ge", "2d", 0, 0.5, 0.75], ["As", "8g", 0.2351, 0.2639, 0.6306]], "relaxed_in": "r²SCAN+rVV10", "starting_structure": "a calculated one from the Open Quantum Materials Database"}, "ground_state": {"method": "r²SCAN+rVV10", "program": "dft", "energy_above_hull_meV_per_atom": 38, "magnetic_order": "none"}, "notes_on_the_results": {"notes": ["At Sn, Ge and As, a coarser mesh of k-points may change the gradient by up to a quarter, or by 0.04 × 10²¹ V/m² where it is small.", "We haven't compared a gradient at Hg1 and Hg2 with measurement, so the known error doesn't cover it.", "The remaining notes are on the crystal's structure and ground state.", "The ground state's bands, in r²SCAN+rVV10, touch or overlap only slightly, and that functional can close a real gap."]}, "run_times": {"this_property": ["r²SCAN+rVV10 single point with electric field gradients (8 atoms, 2,000 k-points): 2.5 min on 4 vCPUs (Intel Xeon).", "r²SCAN+rVV10 single point with electric field gradients on a coarser k-mesh as a check (8 atoms, 864 k-points): 74 s on 4 vCPUs (Intel Xeon).", "Together these used 15 vCPU-minutes."]}}